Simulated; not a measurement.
{"formula": "Ni6MnO8", "space_group": "Fm-3m", "property": "magnetic ordering temperature, exchange couplings and magnons", "method": {"name": "r²SCAN linear response, with a classical Monte Carlo", "program": "The DFT code and UppASD 6.0.2"}, "notes": ["These values belong to the calculated collinear order, which may well not be the real one, and another order would have others.", "The spins are turned slightly, with all the electrons free to relax, and the energy is mapped on E = −Σ J e·e over pairs of unit vectors, so a positive J favours parallel spins.", "The response leaves out the U with which the crystal was relaxed.", "The model leaves out anisotropy, which can hold a collinear order against a small gain.", "The Curie–Weiss temperature is much rougher than an ordering temperature, and can have the wrong sign where couplings compete.", "A coupling's neighbours are the number of such pairs that an atom of its first site has, on average.", "The remaining notes are on the crystal's structure and ground state.", "In our tests on oxides, the gap in r²SCAN with a U missed measured ones by 0.5 eV on average, and was about as often too wide as too narrow.", "r²SCAN+U can choose the wrong magnetic order, or give one to a crystal that really has none."], "caution": "Some of these results are doubtful; see the notes after them.", "structure": {"cell": {"a": 8.333}, "sites": [["Ni", "24d", 0, 0.25, 0.25], ["Mn", "4a", 0, 0, 0], ["O", "8c", 0.25, 0.25, 0.25], ["O", "24e", 0.2287, 0, 0]], "relaxed_in": "r²SCAN+U (U = 2.4 eV on Ni and 1.7 eV on Mn)", "starting_structure": "a measured one from the Crystallography Open Database"}, "values": {"curie_temperature_K": null, "mean_field_temperature_K": null, "curie_weiss_temperature_K": -382, "model_keeps_the_order": false, "magnon_bandwidth_meV": null, "mean_spins_with_what_they_induce_μB": {"Ni": 1.87, "Mn": 2.94}, "chief_couplings": [{"pair": "Ni–Ni", "distance_Å": 2.95, "neighbours": 8, "spins": "half opposed", "J_meV": 2.4}, {"pair": "Ni–Ni", "distance_Å": 4.17, "neighbours": 6, "spins": "opposed", "J_meV": -22.5}, {"pair": "Ni–Ni", "distance_Å": 5.89, "neighbours": 2, "spins": "parallel", "J_meV": -1.5}, {"pair": "Ni–Ni", "distance_Å": 5.89, "neighbours": 8, "spins": "parallel", "J_meV": -0.4}, {"pair": "Ni–Ni", "distance_Å": 5.89, "neighbours": 2, "spins": "parallel", "J_meV": 0.1}, {"pair": "Ni–Mn", "distance_Å": 2.95, "neighbours": 2, "spins": "half opposed", "J_meV": -2.9}]}, "ground_state": {"method": "r²SCAN+U", "program": "dft", "energy_above_hull_meV_per_atom": 1, "magnetic_order": "ferrimagnetic"}, "notes_on_the_results": {"notes": ["In this calculation it is an insulator.", "All of one atom's couplings add up to: Ni +132, Mn −1.71 meV. In such a sum each counts as positive where it favours this order. The model fades them out between 7 and 14 Å, and each sum is of the faded ones, though the chief couplings are given whole. In the model, parallel spins lie 113 meV per spin above this order, with the structure held.", "Cooled in UppASD, the model ends in a spiral or canted state, 0.21 meV per spin below this order. That gain is 0.4% of the cooled state's energy. In that state the Ni–Ni pairs at 2.95 Å that are opposed in this order have a mean cosine of −0.23, and the Ni–Ni pairs at 2.95 Å that are parallel in this order have a mean cosine of +0.23.", "In a classical Monte Carlo (UppASD) the cooled state orders at 367 K, against 510 K in mean field. Since that state isn't the collinear order that was calculated, neither of its temperatures is given as a value. In a ferrimagnet the Curie–Weiss temperature describes only the susceptibility far above the transition, and says little about the transition itself.", "The response is on a k-mesh of 125 points, with a smearing of 0.05 eV.", "With the same couplings, quantum spins that all had one S would have mean-field and Curie–Weiss temperatures (S + 1)/S times as large as these classical ones. But the model's moments differ in size, and if the real spins do too, no such factor holds.", "For Cr, Mn, Fe and Ni, r²SCAN's couplings are usually too strong (judging by Alaei et al., arXiv:2504.15764). Classical spins order too low, which partly hides that in the temperature.", "The remaining notes are on the crystal's structure and ground state.", "In its magnetic order, a distortion strains the crystal by up to 0.3%, which is averaged out in the structure that is given."]}, "run_times": {"this_property": ["r²SCAN single point (15 atoms, 5×5×5 k-mesh, spin-polarised, light settings): 12 s on 4 vCPUs (AMD EPYC).", "r²SCAN single point with exchange couplings (15 atoms, 5×5×5 k-mesh, spin-polarised): 1.9 min on 16 vCPUs (Intel Xeon).", "UppASD, classical Heisenberg Monte Carlo temperature scan with the model's ground state (7 spins and 1,917 couplings per cell, supercells of some thousands of spins): 5.1 min on 2 vCPUs (AMD EPYC).", "Together these used 41 vCPU-minutes."]}}